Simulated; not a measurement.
{"material": "amorphous SiO₂/largely crystalline HfO₂ with an oxide layer of 50% Li and 50% Mg", "family": "dipole layers between amorphous silica and largely crystalline hafnia", "design": {"dopant": "Li", "codopant": "Mg", "share": 50}, "added_cations_1e14_per_cm2": {"Li": 3.63, "Mg": 3.63}, "method": "Learned potentials made this structure. NEP89 quenched the two films, and PET-MAD relaxed them, and then, with every mass set to 25 u, melted the middle of the stack at 5000 K, held it at 3200 K for 4.5 ps, cooled it to 1400 K in 9 ps and then to 100 K, and relaxed it. r²SCAN at 500 eV (PAW, Γ point, dipole correction) then relaxed it for up to 12 steps, towards 0.12 eV/Å. Atoms tagged 0 stayed where the potentials put them, and those tagged 2 moved as one body. The undoped stacks' and crystalline oxides' values were calculated beforehand in the DFT code, with the same PAW files. A threshold shift is the vacuum step of a blank, which is the same stack with a layer of HfO₂, less this stack's.", "check_against_measurements": "This method missed its check: for six elements, differences between mean shifts were 0.32 V off, where 0.25 was allowed and predicting no change gives 0.44. That supports a large change's direction, and not its size. The other quantities are unchecked. No measured shift was compared for Li.", "limits": "There is no silicon channel, gate metal or fixed charge, and the layer was put at the interface by hand. The potentials have no explicit long-range electrostatics. PET-MAD's energies favour large dipoles more than r²SCAN's do, so it probably exaggerates differences between layers. The slab's free faces can set its gap. The melt's height is fixed by an assumed volume for each oxide, which the added thickness mostly repeats.", "note": "This is one small glass. Its step scatters from glass to glass by 0.6 to 1.2 V, depending on the layer, so only the mean of many is a prediction. A state's shares are as the DFT code divides it among the atoms, and another division would give other shares.", "zero_of_the_shifts": "The blank only adds HfO₂ to HfO₂, which should shift nothing, yet its vacuum step lies 0.26 ± 0.05 V from that of the stack with no layer, for an unknown cause. So the zero of these shifts is unsure by about that much, and those from the blank were mostly more negative than the measured ones.", "threshold_shift_of_all_cells_V": {"mean": -0.678, "standard_error": 0.085, "cells": 128, "mean_from_the_stack_with_no_layer": -0.414}, "r2SCAN": {"vacuum_step_hafnia_less_silica_eV": -1.162, "slab_gap_eV": 4.283, "highest_filled_state_shares": {"O": 0.94, "Si": 0.0, "Hf": 0.04, "Li": 0.02, "Mg": 0.0}, "lowest_empty_state_shares": {"O": 0.4, "Si": 0.0, "Hf": 0.6, "Li": 0.0, "Mg": 0.0}, "threshold_shift_V": -0.339, "largest_force_left_eV_per_angstrom": 0.086, "dopants": {"Li": {"effective_coordination_number": 3.42, "oxygen_bond_angstrom": 1.95, "share_of_its_oxygens_on_Si": 0.47, "share_of_its_oxygens_on_Hf": 0.6}, "Mg": {"effective_coordination_number": 3.86, "oxygen_bond_angstrom": 2.009, "share_of_its_oxygens_on_Si": 0.62, "share_of_its_oxygens_on_Hf": 0.46}}, "Si_O_Si_bridges": 42, "oxygens_on_one_Si": 12, "O_O_bonds": 0}, "structure_from_the_learned_potentials": {"cell_angstrom": [10.5, 10.5, 28.0], "elements": "O Si O O O O Si O O O Si O O O Si O O Si O Si O Si O O O Si O Si Si O Si Si O O O O Si O O O O O Si O O O O O Si Si Si Si O O O O O O O O Si O O Si Si Si O O Si O Si O O Hf O Hf Hf Hf Hf O Hf O Hf Hf O O Hf O Hf O Hf O Hf O O Hf O O O Hf O Hf O O O O O O O O O O Hf O O O O O O O O O O O Hf Hf Hf O Hf O O Hf O O O O Hf O Hf O Hf O O O O Li Li O Mg O Mg Li Mg O Li Mg O O", "tags": "01010000100110100100010101110100001000111101111011010101101111101001001111221122122112121211222211111221222112212122211112221221111212111222212111111111111111", "positions_angstrom": [[2.121, 7.28, 5.376], [6.446, 8.876, 10.128], [10.264, 1.556, 8.111], [5.114, 9.702, 10.648], [2.691, 8.242, 7.866], [8.355, 8.876, 6.931], [4.831, 10.38, 6.26], [0.05, 10.174, 6.15], [7.453, 0.552, 12.835], [6.27, 8.581, 8.499], [0.687, 0.964, 6.887], [1.489, 7.357, 10.042], [0.97, 2.588, 10.348], [10.127, 7.461, 5.747], [0.869, 6.329, 11.138], [0.096, 8.623, 8.163], [5.405, 4.219, 6.526], [5.866, 4.527, 9.915], [1.073, 3.748, 7.716], [0.381, 2.865, 8.87], [3.674, 9.359, 5.681], [9.01, 4.484, 10.453], [3.021, 3.514, 5.853], [9.412, 9.23, 12.662], [0.8, 4.905, 5.392], [5.352, 9.134, 14.977], [4.984, 1.379, 12.208], [7.379, 7.023, 14.561], [0.868, 6.426, 5.96], [5.871, 2.993, 9.833], [1.425, 3.586, 6.141], [3.498, 0.993, 8.482], [4.831, 1.484, 5.786], [4.603, 10.494, 7.852], [7.791, 9.752, 10.565], [6.742, 6.724, 6.769], [9.913, 8.779, 6.701], [4.023, 2.496, 8.084], [3.411, 1.018, 10.113], [3.508, 3.99, 13.336], [0.918, 8.567, 14.444], [6.821, 5.689, 13.824], [6.857, 8.356, 7.013], [4.862, 4.991, 11.275], [9.358, 1.787, 16.757], [9.368, 3.567, 11.745], [6.282, 7.582, 11.03], [1.055, 6.288, 7.579], [6.119, 1.269, 13.418], [3.461, 5.178, 12.237], [1.317, 7.613, 8.468], [10.197, 8.079, 13.508], [0.813, 2.128, 5.738], [0.474, 7.07, 12.49], [2.126, 0.716, 7.63], [3.128, 9.974, 12.372], [5.588, 9.347, 16.582], [6.137, 9.443, 6.017], [9.448, 3.692, 9.135], [9.966, 5.792, 10.532], [4.108, 0.218, 11.387], [1.004, 2.611, 13.015], [6.503, 2.62, 14.206], [5.452, 5.758, 7.139], [8.588, 10.379, 11.866], [3.242, 7.932, 6.348], [4.287, 6.706, 6.532], [2.058, 5.214, 11.379], [4.372, 2.923, 6.541], [5.309, 5.519, 8.746], [0.051, 2.411, 11.75], [7.419, 5.01, 10.493], [1.406, 5.359, 14.976], [8.039, 5.727, 17.427], [2.548, 3.378, 20.603], [4.298, 4.792, 21.089], [2.594, 3.202, 18.553], [9.583, 2.992, 18.456], [4.298, 10.04, 21.102], [6.053, 5.904, 20.808], [5.99, 8.532, 18.517], [9.547, 3.375, 20.607], [0.798, 4.79, 21.089], [2.743, 8.658, 18.393], [2.133, 7.1, 17.012], [2.548, 0.652, 20.806], [9.369, 8.558, 18.485], [4.297, 8.666, 22.574], [0.544, 0.508, 16.917], [7.794, 3.417, 22.561], [2.864, 6.8, 14.939], [4.39, 7.392, 18.43], [9.549, 2.124, 22.19], [2.547, 8.626, 20.619], [4.295, 3.42, 22.559], [0.799, 10.038, 21.102], [1.978, 3.694, 16.705], [5.444, 0.201, 14.501], [1.334, 1.123, 15.167], [0.81, 5.484, 16.948], [6.417, 8.29, 14.108], [7.8, 4.79, 21.092], [0.798, 6.224, 22.619], [7.736, 9.773, 18.968], [4.299, 0.981, 22.619], [6.045, 3.38, 20.605], [6.046, 8.628, 20.619], [0.887, 4.582, 18.887], [4.254, 5.704, 15.627], [0.799, 0.98, 22.62], [0.801, 3.419, 22.559], [6.672, 4.135, 16.71], [2.549, 7.371, 22.198], [3.785, 2.129, 15.441], [7.804, 6.224, 22.622], [9.548, 0.647, 20.811], [6.05, 0.653, 20.808], [0.797, 9.43, 18.875], [4.197, 1.993, 18.326], [7.865, 2.106, 18.895], [9.579, 9.672, 16.89], [9.55, 5.902, 20.804], [9.546, 8.624, 20.617], [4.298, 6.226, 22.618], [6.152, 3.065, 18.457], [7.797, 10.038, 21.104], [6.049, 2.128, 22.189], [0.864, 1.865, 18.471], [4.456, 0.801, 16.758], [7.751, 4.564, 19.015], [7.119, 6.908, 16.125], [2.549, 2.129, 22.188], [4.378, 9.878, 18.954], [2.547, 5.905, 20.803], [7.604, 7.288, 18.656], [9.854, 6.814, 17.53], [2.149, 3.044, 14.698], [7.799, 0.979, 22.624], [9.55, 7.371, 22.198], [0.799, 8.666, 22.574], [6.05, 7.373, 22.2], [4.255, 4.444, 18.886], [7.794, 8.664, 22.575], [6.318, 1.526, 16.981], [8.956, 7.271, 14.233], [4.46, 2.651, 10.861], [4.255, 5.808, 17.537], [3.794, 8.713, 14.797], [2.208, 10.016, 14.142], [2.612, 10.172, 17.02], [7.666, 2.512, 15.862], [4.291, 8.15, 11.959], [6.534, 6.037, 11.988], [9.728, 1.006, 11.562], [7.942, 0.622, 17.704], [5.557, 4.389, 14.908], [3.6, 6.628, 12.949], [9.516, 4.38, 16.89]]}, "structure_after_r2SCAN": {"cell_angstrom": [10.5, 10.5, 28.0], "elements": "O Si O O O O Si O O O Si O O O Si O O Si O Si O Si O O O Si O Si Si O Si Si O O O O Si O O O O O Si O O O O O Si Si Si Si O O O O O O O O Si O O Si Si Si O O Si O Si O O Hf O Hf Hf Hf Hf O Hf O Hf Hf O O Hf O Hf O Hf O Hf O O Hf O O O Hf O Hf O O O O O O O O O O Hf O O O O O O O O O O O Hf Hf Hf O Hf O O Hf O O O O Hf O Hf O Hf O O O O Li Li O Mg O Mg Li Mg O Li Mg O O", "tags": "01010000100110100100010101110100001000111101111011010101101111101001001111221122122112121211222211111221222112212122211112221221111212111222212111111111111111", "positions_angstrom": [[2.121, 7.28, 5.376], [6.497, 8.856, 10.103], [10.264, 1.556, 8.111], [5.226, 9.766, 10.582], [2.691, 8.242, 7.866], [8.355, 8.876, 6.931], [4.831, 10.38, 6.26], [0.05, 10.174, 6.15], [7.551, 0.459, 12.704], [6.27, 8.581, 8.499], [0.687, 0.964, 6.887], [1.496, 7.372, 10.037], [0.993, 2.598, 10.326], [10.127, 7.461, 5.747], [0.924, 6.264, 11.077], [0.096, 8.623, 8.163], [5.405, 4.219, 6.526], [5.94, 4.469, 9.826], [1.073, 3.748, 7.716], [0.381, 2.865, 8.87], [3.674, 9.359, 5.681], [9.024, 4.453, 10.42], [3.021, 3.514, 5.853], [9.544, 9.144, 12.575], [0.8, 4.905, 5.392], [5.532, 9.051, 14.765], [5.064, 1.382, 12.11], [7.515, 6.964, 14.43], [0.868, 6.426, 5.96], [6.003, 2.939, 9.69], [1.425, 3.586, 6.141], [3.498, 0.993, 8.482], [4.831, 1.484, 5.786], [4.603, 10.494, 7.852], [7.913, 9.622, 10.491], [6.742, 6.724, 6.769], [9.913, 8.779, 6.701], [4.023, 2.496, 8.084], [3.428, 1.019, 10.105], [3.559, 3.86, 13.122], [1.074, 8.5, 14.347], [6.977, 5.624, 13.692], [6.857, 8.356, 7.013], [4.938, 4.864, 11.174], [9.561, 1.687, 16.503], [9.342, 3.494, 11.69], [6.227, 7.572, 10.995], [1.055, 6.288, 7.579], [6.236, 1.211, 13.262], [3.515, 5.078, 12.07], [1.317, 7.613, 8.468], [10.334, 8.009, 13.444], [0.813, 2.128, 5.738], [0.579, 6.939, 12.471], [2.126, 0.716, 7.63], [3.235, 9.899, 12.293], [5.803, 9.277, 16.351], [6.137, 9.443, 6.017], [9.442, 3.673, 9.095], [10.01, 5.738, 10.498], [4.18, 0.212, 11.332], [0.981, 2.588, 12.957], [6.649, 2.568, 14.005], [5.452, 5.758, 7.139], [8.704, 10.278, 11.775], [3.242, 7.932, 6.348], [4.287, 6.706, 6.532], [2.123, 5.148, 11.209], [4.372, 2.923, 6.541], [5.309, 5.519, 8.746], [0.052, 2.364, 11.693], [7.455, 5.011, 10.423], [1.538, 5.308, 14.757], [8.204, 5.637, 17.186], [2.735, 3.278, 20.314], [4.485, 4.692, 20.8], [2.79, 3.105, 18.283], [9.773, 2.887, 18.188], [4.485, 9.939, 20.813], [6.239, 5.804, 20.52], [6.199, 8.394, 18.236], [9.734, 3.274, 20.318], [0.985, 4.689, 20.8], [2.942, 8.557, 18.121], [2.296, 6.997, 16.798], [2.734, 0.552, 20.517], [9.544, 8.462, 18.209], [4.484, 8.565, 22.285], [0.714, 0.38, 16.699], [7.981, 3.317, 22.272], [3.014, 6.702, 14.759], [4.576, 7.292, 18.151], [9.736, 2.023, 21.902], [2.734, 8.526, 20.33], [4.481, 3.32, 22.271], [0.986, 9.938, 20.813], [2.11, 3.612, 16.465], [5.549, 0.123, 14.308], [1.503, 1.018, 14.969], [0.95, 5.395, 16.706], [6.62, 8.24, 13.9], [7.987, 4.69, 20.803], [0.984, 6.124, 22.331], [7.914, 9.67, 18.677], [4.485, 0.881, 22.33], [6.232, 3.28, 20.316], [6.232, 8.527, 20.33], [1.062, 4.487, 18.625], [4.385, 5.56, 15.395], [0.986, 0.88, 22.332], [0.988, 3.318, 22.27], [6.851, 4.054, 16.463], [2.735, 7.271, 21.909], [3.943, 2.046, 15.253], [7.99, 6.124, 22.333], [9.735, 0.547, 20.522], [6.237, 0.552, 20.519], [0.978, 9.359, 18.571], [4.387, 1.895, 18.097], [8.056, 2.0, 18.621], [9.726, 9.57, 16.613], [9.736, 5.802, 20.515], [9.733, 8.523, 20.328], [4.485, 6.125, 22.329], [6.346, 2.952, 18.188], [7.984, 9.937, 20.815], [6.235, 2.028, 21.9], [1.064, 1.761, 18.22], [4.651, 0.699, 16.542], [7.948, 4.452, 18.741], [7.168, 6.861, 15.984], [2.736, 2.028, 21.899], [4.576, 9.776, 18.661], [2.734, 5.804, 20.515], [7.807, 7.161, 18.461], [10.005, 6.728, 17.255], [2.282, 2.932, 14.525], [7.985, 0.878, 22.335], [9.736, 7.27, 21.909], [0.985, 8.565, 22.285], [6.237, 7.273, 21.911], [4.434, 4.354, 18.606], [7.98, 8.564, 22.286], [6.511, 1.444, 16.705], [9.104, 7.209, 14.195], [4.592, 2.632, 10.772], [4.438, 5.703, 17.284], [4.001, 8.568, 14.593], [2.398, 9.911, 14.082], [2.814, 10.038, 16.71], [7.889, 2.457, 15.605], [4.312, 8.117, 11.822], [6.519, 6.016, 11.906], [9.806, 0.93, 11.451], [8.114, 0.52, 17.412], [5.727, 4.278, 14.728], [3.702, 6.527, 12.761], [9.676, 4.283, 16.621]]}, "run_times": ["melt and quench of 2 cells with the learned potential PET-MAD, 64 runs (158 atoms): 2,810 to 4,881 s each on 4 vCPUs (AMD EPYC, Intel Xeon).", "r²SCAN relaxation, 128 runs (158 atoms): 86 to 916 s each on 16 vCPUs (AMD EPYC, Intel Xeon).", "HSE06 single point, 4 runs (158 atoms): 367 to 1,049 s each on 16 vCPUs (AMD EPYC, Intel Xeon)."]}